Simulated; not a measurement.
{"formula": "Y3Ti3Rh9Si2", "space_group": "P-62m", "property": "relaxed structure and formation energy", "method": {"name": "r²SCAN", "program": "dft", "known_error": "On alloys and other crystals with few anions or none in our tests, it missed measured formation enthalpies by 0.05 eV per atom and volumes by 1.5% on average. Its competing phases and elements may have used any of our builds. Put on one zero, their energies agreed within 0.13 meV per atom in nine of ten, but about one magnetic run in fifty ended in another state."}, "notes": ["A learned potential took the relaxation's first steps, and DFT finished it. No distortion of lower symmetry was looked for, except any that an order of spins or orbitals brings, so the crystal may be unstable against one.", "The hull is built from a list of measured and predicted phases of these elements, in the same method. Most of those were relaxed by a learned potential and then loosely by DFT, which in a few left the potential's cell as it was.", "In our tests the cohesive energies of 22 transition metals missed by 0.4 eV per atom on average, and a compound carries its elements' errors in proportion.", "The states at the Fermi level are averaged over about 0.1 eV.", "A label such as Rh1 counts that element's sites, in the structure's order.", "The formation energy is relative to hcp Y (ferromagnetic in r²SCAN, unlike the real metal; the moments lower that metal by about 40 meV per Y atom), ω-Ti (lower in r²SCAN than its usual form), fcc Rh and diamond Si.", "Our list of phases has no other structure of this formula, so none was compared."], "structure": {"cell": {"a": 9.731, "c": 3.351}, "sites": [["Y", "3f", 0.4091, 0, 0], ["Ti", "3f", 0.7753, 0, 0], ["Rh", "3g", 0.1615, 0, 0.5], ["Rh", "6k", 0.1817, 0.707, 0.5], ["Si", "2c", "1/3", "2/3", 0]], "relaxed_in": "r²SCAN", "before_relaxation": {"source": "a guess, made by putting other elements into another crystal's structure, and relaxing or resizing it with learned potentials", "space_group": "P-62m", "cell": {"a": 9.717, "c": 3.371}, "sites": [["Y", "3f", 0.409, 0, 0], ["Ti", "3f", 0.7749, 0, 0], ["Rh", "3g", 0.1637, 0, 0.5], ["Rh", "6k", 0.1814, 0.7071, 0.5], ["Si", "2c", "1/3", "2/3", 0]]}}, "values": {"formation_energy_eV_per_atom": -0.954, "energy_above_hull_meV_per_atom": 11, "cohesive_energy_eV_per_atom": 5.94, "band_gap_eV": 0.0, "states_at_fermi_level_per_eV_per_atom": 0.31, "unenhanced_sommerfeld_coefficient_mJ_per_K2_per_mol_of_atoms": 0.74, "density_g_per_cm3": 8.41, "volume_Å3_per_atom": 16.17, "magnetic_order": "none", "dimensions_of_bonding": 3, "is_polar": false, "nearest_neighbours_Å": {"Rh–Si": 2.39, "Ti–Rh": 2.57, "Y–Rh": 2.94}, "neighbours": {"Y": "10 Rh (2 at 2.94, 4 at 3.04 and 4 at 3.09 Å), 2 Si at 2.95 Å, 2 Y at 3.35 Å and 3 Ti (2 at 3.45 and 1 at 3.56 Å)", "Ti": "8 Rh (4 at 2.57 and 4 at 2.75 Å), 2 Ti at 3.35 Å and 3 Y (2 at 3.45 and 1 at 3.56 Å)", "Rh1": "4 Ti at 2.57 Å, 4 Rh (2 at 2.72 and 2 at 2.95 Å) and 2 Y at 2.94 Å", "Rh2": "2 Si at 2.39 Å (89° apart), 2 Ti at 2.75 Å, 4 Rh (1 at 2.95, 2 at 2.96 and 1 at 3.06 Å) and 4 Y (2 at 3.04 and 2 at 3.09 Å)", "Si": "6 Rh at 2.39 Å and 3 Y at 2.95 Å"}, "shortest_distances_of_other_pairs_Å": {"Si–Si": 3.35, "Ti–Si": 3.88}, "lowest_mixture_of_other_formulas": [{"formula": "YRh2Si", "space_group": "Cmcm", "share_of_atoms": 0.471, "formation_energy_eV_per_atom": -1.097, "structure_is_by_analogy": true}, {"formula": "Ti3Rh4", "space_group": "P-1", "share_of_atoms": 0.412, "formation_energy_eV_per_atom": -0.841, "structure_is_from": "our own calculations"}, {"formula": "YRh", "space_group": "Pm-3m", "share_of_atoms": 0.118, "formation_energy_eV_per_atom": -0.874, "structure_is_from": "the Materials Project"}], "energy_above_that_mixture_meV_per_atom": 11}, "notes_on_the_results": {"notes": ["The relaxed crystal is itself among the listed phases, one built by analogy with a form of Ho₃Rh₉Sn₃Si₂.", "No lower state came from starting with parallel or opposed spins."]}, "run_times": {"relaxation_and_ground_state": ["The learned potential PET-MAD, first guess at the structure, which DFT may not use (17 atoms): 10 s on 4 vCPUs (Intel Xeon).", "r²SCAN single point, 7 runs (17 atoms): from 22 s (176 k-points, light settings) to 51 s (176 k-points, spin-polarised, light settings) on 4 vCPUs (AMD EPYC), summing to 4.4 min.", "r²SCAN single point, 5 runs (spin-polarised, light settings): from 23 s (17 atoms, 176 k-points) to 53 s (34 atoms, 88 k-points) on 16 vCPUs (AMD EPYC), summing to 3.2 min.", "r²SCAN relaxation, 2 runs (17 atoms): 21 s (375 k-points, 4 steps) and 22 s (176 k-points, 5 steps) on 16 vCPUs (AMD EPYC).", "r²SCAN single point with band energies (17 atoms, 192 k-points, bands at 108 k-points): 25 s on 16 vCPUs (AMD EPYC).", "Together these used 87 vCPU-minutes."]}}